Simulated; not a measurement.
{"formula": "HgCd3Se4", "space_group": "P-43m", "property": "Seebeck coefficient against doping and temperature", "of": {"carriers": "electrons"}, "method": {"name": "Boltzmann equation at a constant relaxation time, on r²SCAN's bands with spin–orbit coupling and without rVV10", "program": "The DFT code and BoltzTraP2 26.3.1", "known_error": "In our tests on 18 doped crystals with gaps under 1 eV in r²SCAN, it missed 76 measured coefficients by 24 μV/K in the median, and nine in ten by under 100."}, "notes": ["BoltzTraP2 interpolated the bands from 67 k-points that symmetry leaves distinct, and misses further points near the edges by about 1 meV.", "The undoped values hang on the gap, and the coefficient above all on the assumption that electrons and holes have the same relaxation time. At 300 and 600 K they hold only for a perfect crystal, since a real one's defects can outnumber so few carriers. At 300 K the coefficient can be tens of μV/K off, since the sums count no state over 18 kT from the Fermi level.", "Each mass is that of one parabolic band with as many electrons and the same conductivity or Seebeck coefficient. Those are of the electrons alone, and count the undoped crystal's own among them.", "While one sign of carrier conducts, the coefficient depends on how the relaxation time changes with energy, and not on its length. The second set of values has scattering in proportion to the density of states, which in doped crystals missed measurements by more, nearly always falling short, and sometimes had the wrong sign.", "The highest power factor is sought among the dopings of 10¹⁷ to 10²¹ per cm³ that give the coefficient the carriers' own sign, and leave the Fermi level within 0.5 eV of the gap.", "Doping only moves the Fermi level in the static crystal's bands, which is crude at 10²¹ per cm³. Phonon drag and polarons are left out, and whether the crystal can be so doped or so heated isn't calculated.", "The remaining notes are on the crystal's structure and ground state.", "Without spin–orbit coupling, a narrow gap in r²SCAN+rVV10 of a compound of Sb, Te, Hg or Tl can be too wide as well as too narrow.", "With spin–orbit coupling a gap in r²SCAN+rVV10 is usually too narrow, so it needn't be nearer the real one than the gap without."], "caution": "Some of these results are doubtful; see the notes after them.", "values": {"net_doping_per_cm3": [1e+18, 1e+19, 1e+20, 1e+21], "seebeck_coefficient_microvolt_per_K": {"300 K": [-156, -51, null, null], "600 K": [-245, -99, null, null], "900 K": [-241, -142, null, null]}, "seebeck_coefficient_with_scattering_by_density_of_states_microvolt_per_K": {"300 K": [-102, -15, null, null], "600 K": [-177, -40, null, null], "900 K": [-200, -69, null, null]}, "conductivity_over_relaxation_time_1e18_per_ohm_m_s": {"300 K": [0.37, 2.7, null, null], "600 K": [0.33, 2.6, null, null], "900 K": [0.42, 2.4, null, null]}, "undoped_seebeck_coefficient_microvolt_per_K": {"300 K": -681, "600 K": -334, "900 K": -217}, "undoped_seebeck_coefficient_with_scattering_by_density_of_states_microvolt_per_K": {"300 K": -800, "600 K": -381, "900 K": -243}, "undoped_conductivity_over_relaxation_time_1e18_per_ohm_m_s": {"300 K": 8.9e-05, "600 K": 0.031, "900 K": 0.27}, "undoped_carriers_of_each_sign_per_cm3": {"300 K": 200000000000000.0, "600 K": 8.3e+16, "900 K": 8.5e+17}, "fermi_level_above_the_conduction_band_bottom_eV": {"300 K": [0.04, 0.21, null, null], "600 K": [0.0, 0.19, null, null], "900 K": [-0.04, 0.16, null, null]}, "conductivity_mass_in_electron_masses": {"300 K": [0.075, 0.1, null, null], "600 K": [0.087, 0.11, null, null], "900 K": [0.1, 0.12, null, null]}, "seebeck_mass_in_electron_masses": {"300 K": [0.065, 0.079, null, null], "600 K": [0.071, 0.083, null, null], "900 K": [0.079, 0.088, null, null]}, "highest_power_factor_over_relaxation_time_1e10_W_per_m_K2_s": {"300 K": 0.93, "600 K": 2.6, "900 K": 4.9}, "doping_at_that_power_factor_per_cm3": {"300 K": 1e+18, "600 K": 5e+18, "900 K": 2e+19}, "seebeck_coefficient_at_that_power_factor_microvolt_per_K": {"300 K": -132, "600 K": -130, "900 K": -120}, "gap_of_these_bands_eV": 0.5}, "structure": {"cell": {"a": 6.112}, "sites": [["Hg", "1a", 0, 0, 0], ["Cd", "3c", 0, 0.5, 0.5], ["Se", "4e", 0.2516, 0.2516, 0.2516]], "relaxed_in": "r²SCAN+rVV10", "starting_structure": "a calculated one from the Alexandria database"}, "ground_state": {"method": "r²SCAN+rVV10", "program": "dft", "energy_above_hull_meV_per_atom": 9, "magnetic_order": "none"}, "notes_on_the_results": {"notes": ["The undoped crystal's own electrons and holes change the coefficient by 10 μV/K or more up to 10¹⁸ per cm³ at 900 K, and the second set's often at heavier doping and lower temperature too. Those values hang on the gap, and on giving electrons and holes the same relaxation time. r²SCAN usually makes a gap too narrow. HSE06 gives these bands a gap of 0.94 eV.", "The bands have a gap of 0.50 eV, against a gap of 0.61 eV without spin–orbit coupling.", "Within 0.3 eV of their bottom, the conduction bands have minima at Γ (one valley).", "A null Seebeck coefficient at one doping is where the Fermi level would lie over 0.5 eV beyond the gap, which wasn't calculated."]}, "run_times": {"this_property": ["r²SCAN single point, 2 runs (8 atoms): 7 s (54 k-points) and 10 s (256 k-points) on 4 vCPUs (AMD EPYC).", "r²SCAN single point with band energies, 2 runs (8 atoms, 5×5×5 k-mesh): 6 s (bands at 2 k-points) and 14 s (bands at 36 k-points) on 4 vCPUs (AMD EPYC).", "r²SCAN+SOC single point with band energies, 3 runs (8 atoms, 5×5×5 k-mesh): from 16 s (bands at 20 k-points) to 23 s (bands at 44 k-points) on 16 vCPUs (AMD EPYC), summing to 56 s.", "r²SCAN+SOC single point with band energies (8 atoms, 5×5×5 k-mesh, bands at 8 k-points): 27 s on 4 vCPUs (AMD EPYC).", "BoltzTraP2, band interpolation and Boltzmann transport (8 atoms, 18 bands, 67 irreducible k-points): 7 s on 4 vCPUs (AMD EPYC).", "BoltzTraP2, band interpolation and search for valleys (8 atoms, 18 bands, 67 irreducible k-points): 4 s on 4 vCPUs (AMD EPYC).", "Together these used 20 vCPU-minutes."]}}